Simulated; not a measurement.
{"formula": "BiAlSCl4", "space_group": "I-4", "property": "Bader charges", "method": {"name": "r²SCAN+rVV10, with Bader's analysis of the density", "program": "our DFT code", "known_error": "In our tests on over 100 crystals, our DFT code's and VASP's mean charges of an element differed by 0.01 e in the median, and by about 0.3 e at most, in perchlorates, where our DFT code's match a calculation with all the electrons."}, "notes": ["A Bader charge is not an oxidation state: in a salt it's usually smaller, and in an alloy it also counts how the atoms share the space.", "Our own script averages the atoms' charges, and gives any maximum of the density on a bond between two like atoms of a non-metal or metalloid to those atoms.", "The values leave out spin–orbit coupling.", "The remaining notes are on the crystal's structure and ground state.", "Without spin–orbit coupling, the gap in r²SCAN+rVV10 of a compound of Pb, Bi or Po can be far wider than the real one, as it is in PbTe and Bi₂Te₃.", "With spin–orbit coupling a gap in r²SCAN+rVV10 is usually too narrow, so it needn't be nearer the real one than the gap without."], "values": {"mean_charges_e": {"Bi": 1.49, "Al": 2.46, "S": -0.77, "Cl": -0.79}, "mean_basin_volumes_Å3": {"Bi": 22.5, "Al": 4.5, "S": 29.1, "Cl": 32.5}}, "structure": {"cell": {"a": 11.78, "c": 11.016}, "sites": [["Bi", "8g", 0.0621, 0.1557, 0.1186], ["Al", "8g", 0.0712, 0.3036, 0.4649], ["S", "8g", 0.055, 0.141, 0.8741], ["Cl", "8g", 0.052, 0.1352, 0.3868], ["Cl", "8g", 0.0886, 0.6321, 0.5211], ["Cl", "8g", 0.106, 0.6537, 0.1809], ["Cl", "8g", 0.1807, 0.3027, 0.6213]], "relaxed_in": "r²SCAN+rVV10", "starting_structure": "a measured one from the Crystallography Open Database"}, "ground_state": {"method": "r²SCAN+rVV10", "program": "our DFT code", "energy_above_hull_meV_per_atom": 6, "magnetic_order": "none"}, "notes_on_the_results": {"notes": ["The basins leave out 3% of the cell, where the density is under 0.001 electrons per bohr³."]}, "run_times": {"this_property": ["Our DFT code, r²SCAN+rVV10 single point with Bader charges (28 atoms, 4×4×4 k-mesh): 17 s on 16 vCPUs (AMD EPYC)."]}}